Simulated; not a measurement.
{"material": "Hf0.5Zr0.5O2 with Er on 6.25% of the cation sites and compensating vacancies on 1.56% of the O sites, as a (111) film at -2% biaxial strain", "wanted": "its permittivity, stiffness and piezoelectric constants", "series": ["Hf0.5Zr0.5O2 with 2 X on cation sites and 1 anion vacancy, in a cell of 32 formula units, as a (111) film at -2% strain: the element X changes", "Hf0.5Zr0.5O2 with 2 Er on cation sites and 1 anion vacancy, in a cell of 32 formula units, as a (111) film: the strain changes", "Fluorite oxides with 2 Er on cation sites and 1 anion vacancy, in a cell of 32 formula units, as a (111) film at -2% strain: the host changes"], "method": "Plane-wave PAW DFT in our DFT code, at 0 K, in a neutral periodic cell of 32 formula units, Hf15Zr15Er2O63, with a smooth cutoff centred at 570 eV (510 in HSE06). Structures were searched with the learned potential PET-MAD, and relaxed on the forces of r²SCAN+rVV10. The cations are in one fixed quasi-random arrangement. Vacancies and guest anions are on the lowest sites that a search of each stress-free phase found. The search for the tetragonal phase leans against forms in which Hf and Zr lose their eighth bond, so such a form can lie lower. The film is a bulk cell with no surfaces, whose plane is held at this strain from the same composition's stress-free polar phase (positive is tensile). It can stretch and shear out of that plane. The other phases are clamped to that plane, each in the lowest of the orientations that fit it best. One that wasn't found may last in an orientation that fits less well. The 4f shell of Er is held in the core. Values in r²SCAN, PBEsol and LDA are each relaxed again in that functional, on its own lattice. Gaps are between the last filled and the first empty level on four k-points that include Γ, after a search for lower electronic states, and HSE06's are on the r²SCAN+rVV10 structures. Optical permittivities and Born charges are by perturbation theory, on k-points that our DFT code refines. The ions' harmonic response, the stiffness and the Berry phases are by finite differences on the k-point (¼, ¼, ¼).", "definitions": "Permittivities are relative and at fixed strain, stiffnesses are at fixed field, and piezoelectric constants are the proper ones. All are those of one domain, with no part from moving walls, hopping defects or a change of phase. Axes 1, 2 and 3 are x, y and z, which lie along or near each cell's a, b and c. In the polar phase a is the long axis, and c points along the polarisation as counted from the fluorite structure. The tetragonal phase has a cell like the fluorite's, and its fourfold axis is that of its largest shift, which is usually a. d33f is along the normal of the film, with the plane across it clamped. A mean is a third of the trace. Stiffnesses are the slopes of the stress in the strained state, and C13 is that of σ3. The effective polar frequency is that at which one vibration with all the Born charges' strength would give the ions' part of the permittivity. The shifts are means along axis 3, for a field or a strain along it, and linearity is tested only there. Coordinations are Hoppe's effective ones.", "known_errors": ["Mean errors of r²SCAN+rVV10 against measurements at room temperature, with marks that were set beforehand: monoclinic and polar fluorites' static permittivity, 17% on 4 values (mark 25%); bulk yttria-stabilised zirconia's static permittivity, 21% on 4 values (mark 20%) and 44% on 1 change with doping, which misses; doped tetragonal and cubic films' static permittivity, 41% on 6 values (mark 25%), which misses; yttria-stabilised zirconia's optical permittivity, 9% on 1 value (mark 10%).", "For HfO2 and its alloys alone, the sizes were off by these amounts: static permittivity −31 to +145% (8 values).", "For ZrO2 and its alloys alone, the sizes were off by these amounts: static permittivity −11 to +27% (6 values); optical permittivity +9% (1 value).", "Laboratories differ by up to about half on these permittivities. Stiffnesses, piezoelectric constants, strained films and uncompensated vacancies weren't checked against measurements.", "Against denser k-meshes, in one or two doped cells, the semilocal permittivities, stiffnesses and e33 moved by 0.2% at most, and the shears' e by under 2%, but the one k-point splits tetragonal HfO2's two equal principal values by up to 6%.", "In 16 polar cells VASP, along our DFT code's patterns of shifts, differed on average by 2.9% in the ions' part of ε33, 3.7% in e33 and 0.6% in C33.", "In 3 doped hafnias, the standard deviation between two or three quasi-random arrangements was 0 to 2% in the monoclinic phase's mean static permittivity, 1 to 5% in the polar one's, 18 to 39% in the tetragonal one's and 7 to 43% in e33.", "In 5 doped zirconias, the standard deviation between two or three quasi-random arrangements was 0 to 1% in the monoclinic phase's mean static permittivity, 1 to 10% in the polar one's, 2 to 7% in the tetragonal one's and 3 to 32% in e33."], "doubts": ["Some of these results are doubtful; see the notes after them."], "phases": {"polar orthorhombic (Pca2₁)": {"mean_static_permittivity": {"r²SCAN+rVV10": 21.9, "r²SCAN": 22.5, "PBEsol": 23.2, "LDA": 22.2}, "static_permittivity_normal_to_the_film": {"r²SCAN+rVV10": 22.6, "r²SCAN": 23.3, "PBEsol": 23.9, "LDA": 22.6}, "static_permittivity_11_22_33": {"r²SCAN+rVV10": [18.9, 22.7, 24.2], "r²SCAN": [19.4, 23.5, 24.7], "PBEsol": [20.0, 24.5, 25.0], "LDA": [19.1, 23.2, 24.2]}, "mean_optical_permittivity": {"r²SCAN+rVV10": 4.83, "r²SCAN": 4.81, "PBEsol": 5.26, "LDA": 5.26}, "e33_C_per_m2": {"r²SCAN+rVV10": -1.81, "r²SCAN": -1.53, "PBEsol": -1.68, "LDA": -2.01}, "e31_C_per_m2": {"r²SCAN+rVV10": -0.84, "r²SCAN": -0.98, "PBEsol": -0.79, "LDA": -0.53}, "e32_C_per_m2": {"r²SCAN+rVV10": -1.67, "r²SCAN": -1.6, "PBEsol": -1.57, "LDA": -1.63}, "e15_C_per_m2": {"r²SCAN+rVV10": -0.08, "r²SCAN": -0.11, "PBEsol": -0.08, "LDA": -0.01}, "e24_C_per_m2": {"r²SCAN+rVV10": 0.73, "r²SCAN": 0.74, "PBEsol": 0.78, "LDA": 0.81}, "d33f_pm_per_V": {"r²SCAN+rVV10": -3.33, "r²SCAN": -3.48, "PBEsol": -3.21, "LDA": -2.93}, "C11_C22_C33_GPa": {"r²SCAN+rVV10": [416, 402, 390], "r²SCAN": [400, 402, 398], "PBEsol": [398, 387, 378], "LDA": [428, 405, 386]}, "C23_C13_C12_GPa": {"r²SCAN+rVV10": [138, 142, 180], "r²SCAN": [139, 135, 170], "PBEsol": [137, 140, 174], "LDA": [144, 158, 195]}, "C44_C55_C66_GPa": {"r²SCAN+rVV10": [88, 89, 126], "r²SCAN": [86, 84, 121], "PBEsol": [82, 83, 119], "LDA": [86, 90, 128]}, "gap_eV": {"r²SCAN+rVV10": 3.76, "r²SCAN": 3.84, "PBEsol": 3.35, "LDA": 3.31, "HSE06": 4.87}, "lattice_constants_A": {"r²SCAN+rVV10": [5.209, 5.023, 5.068], "r²SCAN": [5.224, 5.034, 5.084], "PBEsol": [5.201, 5.016, 5.063], "LDA": [5.156, 4.979, 5.021]}, "what_explains_them_in_r²SCAN+rVV10": {"angles_deg": [88.3, 88.5, 88.6], "volume_per_cation_site_A3": 33.11, "density_g_per_cm3": 8.444, "by_element": {"Er": {"coordination": 6.4, "bond_A": 2.233, "bader_charge_e": 2.19, "mean_born_charge_e": 3.93, "shift_against_O_pm_per_MV_per_cm": 0.99, "shift_against_O_pm_per_percent_of_strain": -1.95}, "Hf": {"coordination": 6.7, "bond_A": 2.117, "bader_charge_e": 2.72, "mean_born_charge_e": 5.21, "shift_against_O_pm_per_MV_per_cm": 0.79, "shift_against_O_pm_per_percent_of_strain": -1.24}, "Zr": {"coordination": 6.6, "bond_A": 2.129, "bader_charge_e": 2.68, "mean_born_charge_e": 5.3, "shift_against_O_pm_per_MV_per_cm": 0.82, "shift_against_O_pm_per_percent_of_strain": -1.24}, "O": {"coordination": 3.4, "bond_A": 2.126, "bader_charge_e": -1.36, "mean_born_charge_e": -2.63}}, "mean_stress_in_the_plane_GPa": -7.9, "anions'_mean_polar_shift_A": 0.28, "vacancies'_and_guest_anions'_sites": [{"what": "anion vacancy", "bonded_sites": ["Er", "Hf", "Zr"], "nearest_dopant_A": 2.0}], "effective_polar_frequency_per_cm": 315, "ions'_part_of_the_permittivity_33": {"linear": 19.4, "between fields of ±1 MV/cm": 19.4}, "with_the_ions_clamped": {"e33_C_per_m2": 0.61, "C33_GPa": 454}, "ions'_part_of_e33_C_per_m2": {"linear": -2.42, "between strains of ±0.5%": -2.42}}}, "tetragonal (P4₂/nmc)": {"orientation": "It has its fourfold axis at about 55° to the film's normal.", "mean_static_permittivity": {"r²SCAN+rVV10": 33.3, "r²SCAN": 34.8, "PBEsol": 35.4, "LDA": 34.4}, "static_permittivity_normal_to_the_film": {"r²SCAN+rVV10": 37.8, "r²SCAN": 36.6, "PBEsol": 39.3, "LDA": 40.9}, "static_permittivity's_principal_values": {"r²SCAN+rVV10": [19.7, 34.8, 45.4], "r²SCAN": [19.5, 41.0, 43.7], "PBEsol": [21.0, 38.1, 47.1], "LDA": [21.7, 32.8, 48.6]}, "mean_optical_permittivity": {"r²SCAN+rVV10": 4.84, "r²SCAN": 4.8, "PBEsol": 5.26, "LDA": 5.33}, "gap_eV": {"r²SCAN+rVV10": 4.66, "r²SCAN": 4.68, "PBEsol": 4.13, "LDA": 4.11, "HSE06": 5.81}, "lattice_constants_A": {"r²SCAN+rVV10": [5.193, 5.078, 5.081], "r²SCAN": [5.227, 5.094, 5.097], "PBEsol": [5.185, 5.074, 5.076], "LDA": [5.106, 5.015, 5.023]}, "share_of_Hf_and_Zr_with_eight_bonds_of_those_that_vacancies_allow": {"r²SCAN+rVV10": 0.61, "r²SCAN": 0.53, "PBEsol": 0.57, "LDA": 0.88}, "what_explains_them_in_r²SCAN+rVV10": {"angles_deg": [87.6, 88.6, 88.2], "volume_per_cation_site_A3": 33.44, "density_g_per_cm3": 8.362, "by_element": {"Er": {"coordination": 7.6, "bond_A": 2.304, "bader_charge_e": 2.23, "mean_born_charge_e": 3.96, "shift_against_O_pm_per_MV_per_cm": 1.04}, "Hf": {"coordination": 6.6, "bond_A": 2.125, "bader_charge_e": 2.73, "mean_born_charge_e": 5.22, "shift_against_O_pm_per_MV_per_cm": 1.28}, "Zr": {"coordination": 6.7, "bond_A": 2.153, "bader_charge_e": 2.69, "mean_born_charge_e": 5.37, "shift_against_O_pm_per_MV_per_cm": 1.42}, "O": {"coordination": 3.4, "bond_A": 2.147, "bader_charge_e": -1.36, "mean_born_charge_e": -2.65}}, "mean_stress_in_the_plane_GPa": -2.0, "anions'_mean_tetragonal_shift_along_a_b_c_A": [0.24, 0.02, 0.01], "vacancies'_and_guest_anions'_sites": [{"what": "anion vacancy", "bonded_sites": ["Hf", "Hf", "Zr", "Zr"], "nearest_dopant_A": 4.0}], "effective_polar_frequency_per_cm": 242, "ions'_part_of_the_permittivity_33": {"linear": 33.0, "between fields of ±1 MV/cm": 33.3}}}, "monoclinic (P2₁/c)": {"not_found": "It relaxed to a structure nearer to the tetragonal phase. It ended 0.16 Å rms from the pure tetragonal phase, with 0 atoms over 0.7 Å from its sites, and 14% of the way to the polar phase."}}, "changes": {"from": "Hf0.5Zr0.5O2 with Er on 6.25% of the cation sites and compensating vacancies on 1.56% of the O sites, as a (111) film at 0% biaxial strain", "the polar phase's static permittivity normal to the film": {"r²SCAN+rVV10": 0.1, "r²SCAN": 0.1, "PBEsol": 0.1, "LDA": 0.1, "methods_agree_on_the_sign": "too close to tell"}, "the polar phase's e33, in C/m²": {"r²SCAN+rVV10": -0.47, "r²SCAN": -0.37, "PBEsol": -0.45, "LDA": -0.59, "methods_agree_on_the_sign": "yes"}, "the polar phase's d33 with its plane clamped, in pm/V": {"r²SCAN+rVV10": -1.4, "r²SCAN": -1.46, "PBEsol": -1.46, "LDA": -1.46, "methods_agree_on_the_sign": "yes"}, "the tetragonal phase's static permittivity normal to the film, with its fourfold axis at about 55° to the film's normal": {"r²SCAN+rVV10": -7.5, "r²SCAN": -6.2, "PBEsol": -4.0, "LDA": 3.5, "methods_agree_on_the_sign": "no"}}, "r²SCAN+rVV10_structure_of_the_polar_phase": {"cell_A": [[10.416, 0.136, 0.16], [0.105, 10.043, 0.16], [0.105, 0.136, 10.135]], "fractional_positions": {"Er": "0.9893 0.9973 0.9969; 0.7641 0.4844 0.7418", "Hf": "0.9845 0.9910 0.5013; 0.0189 0.7590 0.2516; 0.9853 0.4918 0.4967; 0.0150 0.2573 0.7503; 0.7346 0.7596 0.4974; 0.7335 0.2564 0.4984; 0.5007 0.7634 0.7420; 0.5150 0.7586 0.2490; 0.4864 0.4914 0.0032; 0.4863 0.4888 0.5022; 0.5159 0.2567 0.7530; 0.2661 0.9889 0.2470; 0.2340 0.7583 0.9999; 0.2317 0.7583 0.4979; 0.2327 0.2618 0.0036", "Zr": "0.0167 0.7565 0.7521; 0.9853 0.4922 0.0000; 0.0183 0.2589 0.2522; 0.7646 0.9862 0.7474; 0.7676 0.9925 0.2540; 0.7423 0.7672 0.0181; 0.7657 0.4901 0.2512; 0.7344 0.2593 0.0025; 0.4861 0.9936 0.9952; 0.4849 0.9952 0.4968; 0.5153 0.2584 0.2515; 0.2593 0.9912 0.7492; 0.2655 0.4866 0.7491; 0.2667 0.4910 0.2510; 0.2334 0.2575 0.4997", "O": "0.8632 0.8505 0.8751; 0.8814 0.8484 0.6242; 0.8719 0.8533 0.3783; 0.8798 0.8497 0.1331; 0.9242 0.5953 0.8232; 0.8214 0.5906 0.5552; 0.9375 0.5860 0.3119; 0.8126 0.5863 0.0647; 0.8740 0.3442 0.8772; 0.8833 0.3492 0.6209; 0.8680 0.3544 0.3765; 0.8831 0.3566 0.1268; 0.9298 0.0851 0.7981; 0.8118 0.0824 0.5625; 0.9349 0.0880 0.3202; 0.8111 0.0921 0.0770; 0.6187 0.8582 0.8713; 0.6290 0.8897 0.6240; 0.6162 0.8909 0.3739; 0.6315 0.9002 0.1261; 0.5787 0.6472 0.5887; 0.6857 0.6636 0.3183; 0.5710 0.6575 0.0689; 0.6142 0.3899 0.8770; 0.6273 0.3825 0.6210; 0.6185 0.3950 0.3747; 0.6322 0.3943 0.1266; 0.6763 0.1478 0.8285; 0.5648 0.1554 0.5718; 0.6820 0.1601 0.3239; 0.5610 0.1607 0.0698; 0.3647 0.8542 0.8719; 0.3782 0.8527 0.6190; 0.3672 0.8523 0.3714; 0.3864 0.8533 0.1203; 0.4485 0.5888 0.8218; 0.3239 0.5928 0.5727; 0.4368 0.5894 0.3218; 0.3200 0.5908 0.0708; 0.3689 0.3539 0.8752; 0.3828 0.3514 0.6250; 0.3707 0.3562 0.3773; 0.3815 0.3531 0.1251; 0.4329 0.0828 0.8120; 0.3145 0.0873 0.5677; 0.4333 0.0865 0.3154; 0.3172 0.0873 0.0656; 0.1210 0.8854 0.8688; 0.1317 0.8932 0.6213; 0.1177 0.8952 0.3738; 0.1399 0.8887 0.1280; 0.1872 0.6536 0.8227; 0.0698 0.6552 0.5705; 0.1852 0.6597 0.3230; 0.0647 0.6622 0.0685; 0.1180 0.3930 0.8739; 0.1327 0.3936 0.6254; 0.1192 0.3941 0.3744; 0.1354 0.4014 0.1254; 0.1798 0.1571 0.8268; 0.0653 0.1588 0.5676; 0.1881 0.1596 0.3193; 0.0706 0.1709 0.0763"}}, "notes_on_the_results": {"doubts": ["In r²SCAN+rVV10, r²SCAN and PBEsol the tetragonal cell has distorted with the cell's own period, and only 53 to 61% of the Hf and Zr that could have eight bonds keep them. That can halve its permittivity. The other methods are in a less distorted form."]}, "run_times": ["one phase's search with PET-MAD, and its r²SCAN+rVV10 relaxations in our DFT code, 6 runs (95 atoms): 651 to 2,450 s each on 8 vCPUs (AMD EPYC).", "one phase's r²SCAN+rVV10 relaxations in our DFT code as a clamped film, with starts and steps from PET-MAD, 3 runs (95 atoms): 137 to 506 s each on 8 vCPUs (AMD EPYC, Intel Xeon).", "r²SCAN+rVV10 relaxations and responses to fields and strains, for 2 phases, in our DFT code (95 atoms): 4,641 s on 16 vCPUs (Intel Xeon).", "the phases relaxed again in r²SCAN, in our DFT code, with steps from PET-MAD (95 atoms): 677 s on 8 vCPUs (Intel Xeon).", "r²SCAN relaxations and responses to fields and strains, for 2 phases, in our DFT code (95 atoms): 1,331 s on 16 vCPUs (AMD EPYC).", "the phases relaxed again in PBEsol, in our DFT code, with steps from PET-MAD (95 atoms): 183 s on 8 vCPUs (Intel Xeon).", "PBEsol relaxations and responses to fields and strains, for 2 phases, in our DFT code (95 atoms): 1,063 s on 16 vCPUs (AMD EPYC).", "the phases relaxed again in LDA, in our DFT code, with steps from PET-MAD (95 atoms): 347 s on 8 vCPUs (Intel Xeon).", "LDA relaxations and responses to fields and strains, for 2 phases, in our DFT code (95 atoms): 2,027 s on 16 vCPUs (Intel Xeon).", "HSE06 single points in our DFT code, with a search for lower electronic states (95 atoms): 618 s on 16 vCPUs (AMD EPYC)."]}